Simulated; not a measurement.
{"formula": "KAc(SeO3)2", "space_group": "R-3", "property": "spin–orbit splittings at the band edges", "method": {"name": "r²SCAN with spin–orbit coupling", "program": "dft", "known_error": "In our tests on 11 semiconductors with no atom heavier than tellurium, r²SCAN's split-off energies were typically 5% under the measured ones (in Carrier and Wei, arXiv:cond-mat/0403409), while its gaps are usually too narrow, and its spin splittings have had only one test against measurement (Sakano et al., arXiv:1205.3005)."}, "notes": ["The bands, and so the gap, were made self-consistent with spin–orbit coupling, with no atom moved.", "The crystal has an inversion, which with time reversal keeps every level twofold, so no band's spins are split.", "Coordinates of k are in the reciprocal axes of the conventional cell.", "The remaining notes are on the crystal's structure and ground state.", "The gap in r²SCAN is typically 20 to 30% too narrow, by our tests."], "values": {"r²SCAN_gap_without_the_coupling_eV": 4.75, "r²SCAN_gap_with_the_coupling_eV": 4.74, "valence_top_at": "zone-boundary point k = (0, 0, 1.5)", "conduction_bottom_at": "near k = (0.3, 0.28, 0.61)", "valence_spin_splitting_meV": 0, "valence_spin_splitting_coefficient_α_eV_Å": 0, "conduction_spin_splitting_meV": 0, "conduction_spin_splitting_coefficient_α_eV_Å": 0}, "structure": {"cell": {"a": 5.737, "c": 19.369}, "sites": [["K", "3a", 0, 0, 0], ["Ac", "3b", 0, 0, 0.5], ["Se", "6c", 0, 0, 0.28], ["O", "18f", 0.0213, 0.2791, 0.2433]], "relaxed_in": "r²SCAN", "starting_structure": "a calculated one from the Alexandria database"}, "ground_state": {"method": "r²SCAN", "program": "dft", "energy_above_hull_meV_per_atom": 61, "magnetic_order": "none"}, "notes_on_the_results": {"notes": ["Without the coupling, neither edge is a threefold level that lies clear of the other bands, so no split-off energy is given."]}, "run_times": {"this_property": ["r²SCAN+SOC single point with band energies (10 atoms, 4×4×4 k-mesh, with a search for the band edges over many further k-points): 2.5 min on 16 vCPUs (Intel Xeon)."]}}